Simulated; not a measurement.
{"material": "β-Al₀.₅In₀.₂₅Ga₁.₂₅O₃/β-In₀.₂₅Ga₁.₇₅O₃ on β-In₀.₂₅Ga₁.₇₅O₃(010)", "family": "junctions of β-Ga₂O₃'s alloys", "design": {"substrate": "beta-In0.25Ga1.75O3", "face": "010", "first": "beta-Al0.5In0.25Ga1.25O3", "second": "beta-In0.25Ga1.75O3"}, "junction": "β-Al₀.₅In₀.₂₅Ga₁.₂₅O₃/β-In₀.₂₅Ga₁.₇₅O₃ on β-In₀.₂₅Ga₁.₇₅O₃(010)", "structure": "β-gallia", "substrate": "β-In₀.₂₅Ga₁.₇₅O₃", "face": "(010)", "method": {"program": "dft", "version": "0.2.0 for most permittivities and relaxations of superlattices", "settings": "PAW at 520 eV. Each layer is relaxed in r²SCAN as a strained bulk crystal. Its band edges are those of a dielectric-dependent hybrid, which is PBE0 with its share of exact exchange set once to the inverse of the layer's electronic permittivity in r²SCAN. r²SCAN adds the shifts from a finer k-mesh and from spin–orbit coupling. The potentials at the atoms of an r²SCAN superlattice line up the two layers, whose middles are held while the interfaces relax, and the barriers are the mean of its two interfaces'."}, "check_against_measurements": {"summary": "The barrier for electrons was compared with 10 measured junctions of β-(Al,Ga)₂O₃ on β-Ga₂O₃ (Bhuiyan et al., 2020, 2021 and 2023; Wakabayashi et al., 2018), each a valence offset from photoemission plus measured gaps, with up to 52% Al, which was rounded to eighths. Its mean error was 0.07 eV in a value and 0.12 eV in a change between two junctions, but nine of the ten come from one laboratory and are uncertain by 0.15 to 0.2 eV, and four are on (100), which isn't offered here since its calculated value depends by up to 0.2 eV on where the alloy's cell is cut. The barrier for holes, on which the type of alignment rests, failed its check, and the face's effect, alloys with In or more Al, other substrates and the gaps are unchecked.", "properties": {"barrier for electrons": {"bar": "met", "least_change_taken_as_resolved": "0.2 eV"}}, "failed": {"barrier for holes": "an error in a change of 0.133 eV, against a bar of 0.06 and 0.125 for predicting no change"}}, "warnings": "An alloy is one small ordered cell, the interfaces are undoped, and the atoms don't vibrate. Whether a layer could be grown, or would relax its strain, separate or take another structure, is untested.", "definitions": "The barrier for electrons is the second layer's conduction edge less the first's, and that for holes is the first's valence edge less the second's. Of the four methods, the last is the result, and the only one that the check against measurements speaks of. The substrate only sets the lattice in the plane. Strain is positive under tension, against a lattice that in an alloy is interpolated linearly between calculated ones.", "barriers_from_the_first_layer_into_the_second_eV": {"r²SCAN": {"electrons": -0.402, "holes": 0.21}, "HSE06": {"electrons": -0.369, "holes": 0.209}, "dielectric-dependent hybrid": {"electrons": -0.427, "holes": 0.107}, "that hybrid with spin–orbit coupling": {"electrons": -0.427, "holes": 0.107}}, "calculated_alignment": "staggered (type II)", "layers": [{"material": "β-Al₀.₅In₀.₂₅Ga₁.₂₅O₃", "is_an_ordered_model_of_an_alloy": true, "strains_along_the_cell_vectors_in_the_plane_percent": [0.81, 0.91], "principal_strains_in_the_plane_percent": [0.8, 0.95], "strain_along_the_growth_percent": -0.76, "mean_bonds_A": {"In–O": 2.141, "Ga–O": 2.004, "Al–O": 1.962, "Ga–O in tetrahedra": 1.851}, "electronic_permittivity_r2scan": 3.61, "share_of_exact_exchange": 0.277, "orbitals_of_the_edges_r2scan": {"valence": {"O 2p": 0.983, "Ga 3d": 0.009}, "conduction": {"O 2s": 0.291, "O 2p": 0.064, "In 5s": 0.138, "Ga 4s": 0.415, "Ga 4p": 0.01, "Al 3s": 0.077}}, "gap_eV": {"r²SCAN": 2.974, "HSE06": 4.072, "dielectric-dependent hybrid": 5.066, "that hybrid with spin–orbit coupling": 5.067}, "structure_before_relaxing_A": {"symbols": ["O", "O", "O", "O", "O", "O", "O", "O", "O", "O", "O", "O", "In", "Ga", "Al", "Al", "Ga", "Ga", "Ga", "Ga"], "cell": [[5.861, 0.0, 0.0], [-2.865968, 12.101253, 0.0], [0.0, 0.0, 3.038148]], "positions": [[0.171825, 1.996707, 0.0], [2.803931, 2.093517, 0.0], [0.084757, 6.002222, 0.0], [2.910275, 6.099032, 0.0], [0.191102, 10.007736, 0.0], [2.823207, 10.104546, 0.0], [4.343259, 0.048405, 1.519074], [1.624086, 3.95711, 1.519074], [4.256191, 4.05392, 1.519074], [-1.261159, 8.047333, 1.519074], [1.370947, 8.144143, 1.519074], [-1.348227, 12.052848, 1.519074], [3.046217, 4.114426, 0.0], [-0.051185, 7.986827, 0.0], [1.381799, 1.9362, 1.519074], [1.613233, 10.165053, 1.519074], [4.401558, 1.089113, 0.0], [-1.406526, 11.01214, 0.0], [0.026458, 4.961514, 1.519074], [2.968574, 7.139739, 1.519074]]}, "structure_after_relaxing_A": {"symbols": ["O", "O", "O", "O", "O", "O", "O", "O", "O", "O", "O", "O", "In", "Ga", "Al", "Al", "Ga", "Ga", "Ga", "Ga"], "cell": [[5.861, 0.0, 0.0], [-2.865968, 12.101253, 0.0], [0.0, 0.0, 3.03074]], "positions": [[0.177247, 1.808526, -0.0], [2.716698, 1.927408, 0.0], [0.158722, 6.076637, -0.0], [2.951813, 6.26934, 0.0], [0.217427, 10.053836, 0.0], [2.765956, 10.1563, -0.0], [4.325434, -0.041788, 1.51537], [1.477039, 3.80662, 1.51537], [4.412016, 4.030664, 1.51537], [-1.200606, 8.108647, 1.51537], [1.409879, 8.282192, 1.51537], [-1.387207, 12.030263, 1.51537], [2.99921, 4.117273, 0.0], [0.013416, 8.05289, -0.0], [1.321642, 1.791706, 1.51537], [1.590745, 10.214688, 1.51537], [4.367349, 1.005221, -0.0], [-1.43396, 10.986875, -0.0], [0.060304, 5.025473, 1.51537], [3.007198, 7.309761, 1.51537]]}}, {"material": "β-In₀.₂₅Ga₁.₇₅O₃", "is_an_ordered_model_of_an_alloy": true, "strains_along_the_cell_vectors_in_the_plane_percent": [0.0, 0.0], "principal_strains_in_the_plane_percent": [0.0, 0.0], "strain_along_the_growth_percent": 0.03, "mean_bonds_A": {"In–O": 2.141, "Ga–O": 2.011, "Ga–O in tetrahedra": 1.848}, "electronic_permittivity_r2scan": 3.82, "share_of_exact_exchange": 0.262, "orbitals_of_the_edges_r2scan": {"valence": {"O 2p": 0.984, "Ga 3d": 0.011}, "conduction": {"O 2s": 0.308, "O 2p": 0.015, "In 5s": 0.106, "Ga 4s": 0.559, "Ga 4p": 0.011}}, "gap_eV": {"r²SCAN": 2.782, "HSE06": 3.912, "dielectric-dependent hybrid": 4.746, "that hybrid with spin–orbit coupling": 4.747}, "structure_before_relaxing_A": {"symbols": ["O", "O", "O", "O", "O", "O", "O", "O", "O", "O", "O", "O", "In", "Ga", "Ga", "Ga", "Ga", "Ga", "Ga", "Ga"], "cell": [[5.861, 0.0, 0.0], [-2.865968, 12.101253, 0.0], [0.0, 0.0, 3.086]], "positions": [[0.171825, 1.996707, 0.0], [2.803931, 2.093517, 0.0], [0.084757, 6.002222, 0.0], [2.910275, 6.099032, 0.0], [0.191102, 10.007736, 0.0], [2.823207, 10.104546, 0.0], [4.343259, 0.048405, 1.543], [1.624086, 3.95711, 1.543], [4.256191, 4.05392, 1.543], [-1.261159, 8.047333, 1.543], [1.370947, 8.144143, 1.543], [-1.348227, 12.052848, 1.543], [3.046217, 4.114426, 0.0], [-0.051185, 7.986827, 0.0], [1.381799, 1.9362, 1.543], [1.613233, 10.165053, 1.543], [4.401558, 1.089113, 0.0], [-1.406526, 11.01214, 0.0], [0.026458, 4.961514, 1.543], [2.968574, 7.139739, 1.543]]}, "structure_after_relaxing_A": {"symbols": ["O", "O", "O", "O", "O", "O", "O", "O", "O", "O", "O", "O", "In", "Ga", "Ga", "Ga", "Ga", "Ga", "Ga", "Ga"], "cell": [[5.861, 0.0, 0.0], [-2.865968, 12.101253, 0.0], [0.0, 0.0, 3.086981]], "positions": [[0.136097, 1.854593, 0.0], [2.745886, 1.959608, 0.0], [0.1395, 6.067991, 0.0], [2.956919, 6.281229, 0.0], [0.186594, 10.015025, 0.0], [2.810455, 10.108569, 0.0], [4.326819, 0.004316, 1.54349], [1.513977, 3.885846, 1.54349], [4.414574, 4.054143, 1.54349], [-1.205242, 8.082825, 1.54349], [1.381438, 8.207431, 1.54349], [-1.386282, 11.984936, 1.54349], [3.024133, 4.14363, 0.0], [-0.011925, 8.022356, 0.0], [1.319384, 1.822645, 1.54349], [1.597009, 10.188692, 1.54349], [4.357974, 1.011979, 0.0], [-1.42324, 10.978329, 0.0], [0.061855, 5.051211, 1.54349], [3.004398, 7.287177, 1.54349]]}}], "superlattice": {"thicknesses_A": {"β-Al₀.₅In₀.₂₅Ga₁.₂₅O₃": 10.6, "β-In₀.₂₅Ga₁.₇₅O₃": 10.8}, "atoms_held": [2, 5, 9, 12, 16, 19, 22, 25, 29, 32, 36, 39, 44, 47, 50, 53, 58, 61, 64, 67, 71, 74, 78, 81, 85, 88, 93, 96, 100, 103, 107, 110, 113, 116, 121, 124, 127, 130, 135, 138], "structure_before_relaxing_A": {"symbols": ["O", "O", "O", "O", "O", "O", "O", "O", "O", "O", "O", "O", "O", "O", "O", "O", "O", "O", "O", "O", "O", "O", "O", "O", "O", "O", "O", "O", "O", "O", "O", "O", "O", "O", "O", "O", "O", "O", "O", "O", "O", "O", "In", "In", "In", "In", "Ga", "Ga", "Ga", "Al", "Al", "Al", "Al", "Al", "Al", "Al", "Ga", "Ga", "Ga", "Ga", "Ga", "Ga", "Ga", "Ga", "Ga", "Ga", "Ga", "Ga", "Ga", "Ga", "O", "O", "O", "O", "O", "O", "O", "O", "O", "O", "O", "O", "O", "O", "O", "O", "O", "O", "O", "O", "O", "O", "O", "O", "O", "O", "O", "O", "O", "O", "O", "O", "O", "O", "O", "O", "O", "O", "O", "O", "O", "O", "In", "In", "In", "Ga", "Ga", "Ga", "Ga", "Ga", "Ga", "Ga", "Ga", "Ga", "Ga", "Ga", "Ga", "Ga", "Ga", "Ga", "Ga", "Ga", "Ga", "Ga", "Ga", "Ga", "Ga", "Ga", "Ga", "Ga"], "cell": [[5.861, 0.0, 0.0], [-2.865968, 12.101253, 0.0], [0.0, 0.0, 21.412024]], "positions": [[0.177247, 1.808526, 0.0], [0.177247, 1.808526, 3.03074], [0.177247, 1.808526, 6.06148], [0.177247, 1.808526, 9.09222], [2.716698, 1.927408, 3.03074], [2.716698, 1.927408, 6.06148], [2.716698, 1.927408, 9.09222], [0.158722, 6.076637, 0.0], [0.158722, 6.076637, 3.03074], [0.158722, 6.076637, 6.06148], [0.158722, 6.076637, 9.09222], [2.951813, 6.26934, 3.03074], [2.951813, 6.26934, 6.06148], [2.951813, 6.26934, 9.09222], [0.217427, 10.053836, 0.0], [0.217427, 10.053836, 3.03074], [0.217427, 10.053836, 6.06148], [0.217427, 10.053836, 9.09222], [2.765956, 10.1563, 3.03074], [2.765956, 10.1563, 6.06148], [2.765956, 10.1563, 9.09222], [1.459466, 12.059465, 1.51537], [1.459466, 12.059465, 4.54611], [1.459466, 12.059465, 7.57685], [1.477039, 3.80662, 1.51537], [1.477039, 3.80662, 4.54611], [1.477039, 3.80662, 7.57685], [1.477039, 3.80662, 10.60759], [4.412016, 4.030664, 1.51537], [4.412016, 4.030664, 4.54611], [4.412016, 4.030664, 7.57685], [-1.200606, 8.108647, 1.51537], [-1.200606, 8.108647, 4.54611], [-1.200606, 8.108647, 7.57685], [-1.200606, 8.108647, 10.60759], [1.409879, 8.282192, 1.51537], [1.409879, 8.282192, 4.54611], [1.409879, 8.282192, 7.57685], [-1.387207, 12.030263, 1.51537], [-1.387207, 12.030263, 4.54611], [-1.387207, 12.030263, 7.57685], [-1.387207, 12.030263, 10.60759], [2.99921, 4.117273, 0.0], [2.99921, 4.117273, 3.03074], [2.99921, 4.117273, 6.06148], [2.99921, 4.117273, 9.09222], [0.013416, 8.05289, 3.03074], [0.013416, 8.05289, 6.06148], [0.013416, 8.05289, 9.09222], [1.321642, 1.791706, 1.51537], [1.321642, 1.791706, 4.54611], [1.321642, 1.791706, 7.57685], [1.590745, 10.214688, 1.51537], [1.590745, 10.214688, 4.54611], [1.590745, 10.214688, 7.57685], [1.590745, 10.214688, 10.60759], [4.367349, 1.005221, 0.0], [4.367349, 1.005221, 3.03074], [4.367349, 1.005221, 6.06148], [4.367349, 1.005221, 9.09222], [-1.43396, 10.986875, 3.03074], [-1.43396, 10.986875, 6.06148], [-1.43396, 10.986875, 9.09222], [0.060304, 5.025473, 1.51537], [0.060304, 5.025473, 4.54611], [0.060304, 5.025473, 7.57685], [3.007198, 7.309761, 1.51537], [3.007198, 7.309761, 4.54611], [3.007198, 7.309761, 7.57685], [3.007198, 7.309761, 10.60759], [0.136097, 1.854593, 12.151081], [0.136097, 1.854593, 15.238062], [0.136097, 1.854593, 18.325043], [2.745886, 1.959608, 12.151081], [2.745886, 1.959608, 15.238062], [2.745886, 1.959608, 18.325043], [2.745886, 1.959608, 0.0], [0.1395, 6.067991, 12.151081], [0.1395, 6.067991, 15.238062], [0.1395, 6.067991, 18.325043], [2.956919, 6.281229, 12.151081], [2.956919, 6.281229, 15.238062], [2.956919, 6.281229, 18.325043], [2.956919, 6.281229, 0.0], [0.186594, 10.015025, 12.151081], [0.186594, 10.015025, 15.238062], [0.186594, 10.015025, 18.325043], [2.810455, 10.108569, 12.151081], [2.810455, 10.108569, 15.238062], [2.810455, 10.108569, 18.325043], [2.810455, 10.108569, 0.0], [4.326819, 0.004316, 10.60759], [4.326819, 0.004316, 13.694571], [4.326819, 0.004316, 16.781552], [4.326819, 0.004316, 19.868533], [1.513977, 3.885846, 13.694571], [1.513977, 3.885846, 16.781552], [1.513977, 3.885846, 19.868533], [4.414574, 4.054143, 10.60759], [4.414574, 4.054143, 13.694571], [4.414574, 4.054143, 16.781552], [4.414574, 4.054143, 19.868533], [-1.205242, 8.082825, 13.694571], [-1.205242, 8.082825, 16.781552], [-1.205242, 8.082825, 19.868533], [1.381438, 8.207431, 10.60759], [1.381438, 8.207431, 13.694571], [1.381438, 8.207431, 16.781552], [1.381438, 8.207431, 19.868533], [-1.386282, 11.984936, 13.694571], [-1.386282, 11.984936, 16.781552], [-1.386282, 11.984936, 19.868533], [3.024133, 4.14363, 12.151081], [3.024133, 4.14363, 15.238062], [3.024133, 4.14363, 18.325043], [-0.011925, 8.022356, 12.151081], [-0.011925, 8.022356, 15.238062], [-0.011925, 8.022356, 18.325043], [-0.011925, 8.022356, 0.0], [1.319384, 1.822645, 10.60759], [1.319384, 1.822645, 13.694571], [1.319384, 1.822645, 16.781552], [1.319384, 1.822645, 19.868533], [1.597009, 10.188692, 13.694571], [1.597009, 10.188692, 16.781552], [1.597009, 10.188692, 19.868533], [4.357974, 1.011979, 12.151081], [4.357974, 1.011979, 15.238062], [4.357974, 1.011979, 18.325043], [-1.42324, 10.978329, 12.151081], [-1.42324, 10.978329, 15.238062], [-1.42324, 10.978329, 18.325043], [-1.42324, 10.978329, 0.0], [0.061855, 5.051211, 10.60759], [0.061855, 5.051211, 13.694571], [0.061855, 5.051211, 16.781552], [0.061855, 5.051211, 19.868533], [3.004398, 7.287177, 13.694571], [3.004398, 7.287177, 16.781552], [3.004398, 7.287177, 19.868533]]}, "structure_after_relaxing_A": {"symbols": ["O", "O", "O", "O", "O", "O", "O", "O", "O", "O", "O", "O", "O", "O", "O", "O", "O", "O", "O", "O", "O", "O", "O", "O", "O", "O", "O", "O", "O", "O", "O", "O", "O", "O", "O", "O", "O", "O", "O", "O", "O", "O", "In", "In", "In", "In", "Ga", "Ga", "Ga", "Al", "Al", "Al", "Al", "Al", "Al", "Al", "Ga", "Ga", "Ga", "Ga", "Ga", "Ga", "Ga", "Ga", "Ga", "Ga", "Ga", "Ga", "Ga", "Ga", "O", "O", "O", "O", "O", "O", "O", "O", "O", "O", "O", "O", "O", "O", "O", "O", "O", "O", "O", "O", "O", "O", "O", "O", "O", "O", "O", "O", "O", "O", "O", "O", "O", "O", "O", "O", "O", "O", "O", "O", "O", "O", "In", "In", "In", "Ga", "Ga", "Ga", "Ga", "Ga", "Ga", "Ga", "Ga", "Ga", "Ga", "Ga", "Ga", "Ga", "Ga", "Ga", "Ga", "Ga", "Ga", "Ga", "Ga", "Ga", "Ga", "Ga", "Ga", "Ga"], "cell": [[5.861, 0.0, 0.0], [-2.865968, 12.101253, 0.0], [0.0, 0.0, 21.412024]], "positions": [[0.156827, 1.828397, 0.051882], [0.176959, 1.812162, 3.037346], [0.177247, 1.808526, 6.06148], [0.143358, 1.823781, 9.036149], [2.717451, 1.929913, 3.034663], [2.716698, 1.927408, 6.06148], [2.729927, 1.939497, 9.04483], [0.149308, 6.07298, -0.019046], [0.159017, 6.07114, 3.026646], [0.158722, 6.076637, 6.06148], [0.153603, 6.081015, 9.100763], [2.952356, 6.273516, 3.026648], [2.951813, 6.26934, 6.06148], [2.951992, 6.279396, 9.1069], [0.202442, 10.034935, 0.038503], [0.216541, 10.050395, 3.033009], [0.217427, 10.053836, 6.06148], [0.214321, 10.045375, 9.095795], [2.766578, 10.154267, 3.03929], [2.765956, 10.1563, 6.06148], [2.755531, 10.14937, 9.088129], [1.457528, 12.050674, 1.518459], [1.459466, 12.059465, 4.54611], [1.452464, 12.04697, 7.570154], [1.485704, 3.817535, 1.509314], [1.477039, 3.80662, 4.54611], [1.483031, 3.815569, 7.58087], [1.501499, 3.87641, 10.629695], [4.410355, 4.042555, 1.506937], [4.412016, 4.030664, 4.54611], [4.410811, 4.047706, 7.578307], [-1.199258, 8.093787, 1.509313], [-1.200606, 8.108647, 4.54611], [-1.201533, 8.110582, 7.581509], [-1.201489, 8.095921, 10.627673], [1.406089, 8.270424, 1.518081], [1.409879, 8.282192, 4.54611], [1.407929, 8.277908, 7.576327], [-1.383985, 12.036212, 1.51794], [-1.387207, 12.030263, 4.54611], [-1.389316, 12.025026, 7.581517], [-1.387061, 11.986898, 10.620198], [3.011369, 4.128836, -0.02055], [3.001567, 4.126201, 3.026947], [2.99921, 4.117273, 6.06148], [3.011278, 4.130451, 9.102967], [0.012272, 8.042132, 3.02749], [0.013416, 8.05289, 6.06148], [0.008221, 8.045193, 9.103131], [1.335631, 1.802227, 1.536754], [1.321642, 1.791706, 4.54611], [1.330553, 1.794122, 7.559812], [1.58218, 10.201364, 1.537022], [1.590745, 10.214688, 4.54611], [1.588022, 10.20449, 7.569884], [1.578344, 10.198285, 10.599009], [4.362028, 1.007921, 0.012781], [4.368999, 1.00488, 3.031037], [4.367349, 1.005221, 6.06148], [4.35376, 0.986817, 9.085139], [-1.4343, 10.985429, 3.031125], [-1.43396, 10.986875, 6.06148], [-1.441276, 10.966898, 9.088293], [0.064098, 5.027272, 1.503476], [0.060304, 5.025473, 4.54611], [0.065752, 5.029733, 7.582005], [3.005053, 7.306457, 1.503041], [3.007198, 7.309761, 4.54611], [3.007393, 7.306799, 7.582101], [3.001564, 7.308954, 10.633415], [0.122045, 1.84479, 12.149278], [0.136097, 1.854593, 15.238062], [0.136491, 1.851106, 18.33073], [2.74163, 1.951366, 12.154046], [2.745886, 1.959608, 15.238062], [2.743069, 1.956004, 18.328674], [2.731315, 1.942333, 0.044475], [0.143876, 6.082628, 12.16416], [0.1395, 6.067991, 15.238062], [0.139404, 6.073891, 18.321082], [2.954934, 6.281321, 12.161334], [2.956919, 6.281229, 15.238062], [2.956622, 6.276669, 18.321168], [2.95447, 6.274529, -0.021203], [0.200944, 10.030714, 12.107013], [0.186594, 10.015025, 15.238062], [0.189785, 10.018716, 18.326773], [2.776332, 10.129528, 12.092859], [2.810455, 10.108569, 15.238062], [2.810265, 10.110288, 18.332196], [2.788495, 10.134748, 0.054718], [4.323822, -0.044032, 10.618834], [4.321927, -0.000322, 13.699604], [4.326819, 0.004316, 16.781552], [4.329334, 0.013412, 19.870836], [1.510543, 3.882352, 13.699087], [1.513977, 3.885846, 16.781552], [1.50446, 3.874119, 19.861761], [4.417794, 4.044286, 10.630076], [4.416765, 4.056503, 13.70001], [4.414574, 4.054143, 16.781552], [4.41653, 4.042261, 19.860287], [-1.207733, 8.101961, 13.695441], [-1.205242, 8.082825, 16.781552], [-1.205884, 8.098193, 19.862491], [1.402449, 8.27223, 10.618261], [1.384608, 8.216847, 13.691441], [1.381438, 8.207431, 16.781552], [1.387378, 8.220722, 19.870543], [-1.395525, 11.971715, 13.688691], [-1.386282, 11.984936, 16.781552], [-1.38968, 11.976963, 19.870025], [3.020651, 4.134791, 12.164141], [3.024133, 4.14363, 15.238062], [3.021041, 4.134388, 18.321664], [-0.002822, 8.041603, 12.158538], [-0.011925, 8.022356, 15.238062], [-0.009899, 8.032841, 18.321402], [0.001649, 8.039088, -0.017035], [1.298508, 1.809985, 10.600632], [1.314534, 1.811852, 13.687661], [1.319384, 1.822645, 16.781552], [1.303206, 1.810033, 19.888741], [1.605604, 10.193481, 13.679091], [1.597009, 10.188692, 16.781552], [1.610438, 10.202852, 19.889164], [4.347046, 0.988825, 12.144752], [4.357974, 1.011979, 15.238062], [4.355757, 1.01244, 18.324417], [-1.434789, 10.962016, 12.144431], [-1.42324, 10.978329, 15.238062], [-1.421381, 10.977474, 18.32414], [-1.427343, 10.982762, 0.009998], [0.05696, 5.053986, 10.632503], [0.063791, 5.051583, 13.697448], [0.061855, 5.051211, 16.781552], [0.057891, 5.050221, 19.857173], [3.007645, 7.290243, 13.69961], [3.004398, 7.287177, 16.781552], [3.007686, 7.289796, 19.856511]]}}, "run_times": ["r²SCAN relaxation of a strained layer in the DFT code, 2 runs (20 atoms): 73 to 98 s each on 16 vCPUs (Intel Xeon).", "r²SCAN bands and permittivity of a strained layer in the DFT code, 2 runs (20 atoms): 114 to 154 s each on 16 vCPUs (AMD EPYC, Intel Xeon).", "r²SCAN, HSE06, dielectric-dependent hybrid and spin–orbit levels of a strained layer in the DFT code, 2 runs (20 atoms): 81 to 131 s each on 16 vCPUs (AMD EPYC, Intel Xeon).", "r²SCAN relaxation of the superlattice (140 atoms): 166 s on 16 vCPUs (AMD EPYC)."]}